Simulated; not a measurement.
{"formula": "FeAs2", "space_group": "Pnnm", "property": "Seebeck coefficient against doping and temperature", "of": {"carriers": "electrons"}, "method": {"name": "Boltzmann equation at a constant relaxation time, on r²SCAN's bands with spin–orbit coupling", "program": "The DFT code and BoltzTraP2 26.3.1", "known_error": "In our tests on 18 doped crystals with gaps under 1 eV in r²SCAN, it missed 76 measured coefficients by 24 μV/K in the median, and nine in ten by under 100."}, "notes": ["BoltzTraP2 interpolated the bands from 376 k-points that symmetry leaves distinct, and misses further points near the edges by about 1 meV.", "The undoped values hang on the gap, and the coefficient above all on the assumption that electrons and holes have the same relaxation time. At 300 K they hold only for a perfect crystal, since a real one's defects can outnumber so few carriers.", "Each mass is that of one parabolic band with as many electrons and the same conductivity or Seebeck coefficient. Those are of the electrons alone, and count the undoped crystal's own among them.", "The values without an axis are for grains of all orientations side by side.", "While one sign of carrier conducts, the coefficient depends on how the relaxation time changes with energy, and not on its length. The second set of values has scattering in proportion to the density of states, which in doped crystals missed measurements by more, nearly always falling short, and sometimes had the wrong sign.", "Doping only moves the Fermi level in the static crystal's bands, which is crude at 10²¹ per cm³. Phonon drag and polarons are left out, and whether the crystal can be so doped or so heated isn't calculated."], "caution": "Some of these results are doubtful; see the notes after them.", "values": {"net_doping_per_cm3": [1e+18, 1e+19, 1e+20, 1e+21], "seebeck_coefficient_microvolt_per_K": {"300 K": [-609, -412, -221, -76], "600 K": [-162, -382, -312, -141], "900 K": [-109, -137, -279, -194]}, "seebeck_coefficient_with_scattering_by_density_of_states_microvolt_per_K": {"300 K": [-555, -358, -173, -39], "600 K": [-391, -406, -251, -78], "900 K": [-270, -276, -269, -122]}, "seebeck_coefficient_by_axis_microvolt_per_K": {"a": {"300 K": [-604, -406, -216, -72], "600 K": [-140, -369, -304, -134], "900 K": [-98, -126, -267, -182]}, "b": {"300 K": [-617, -419, -228, -82], "600 K": [14, -315, -321, -152], "900 K": [39, 3, -225, -201]}, "c": {"300 K": [-613, -415, -224, -77], "600 K": [-284, -426, -315, -143], "900 K": [-209, -230, -314, -201]}}, "conductivity_over_relaxation_time_1e18_per_ohm_m_s": {"300 K": [0.02, 0.2, 2.0, 19], "600 K": [0.15, 0.25, 1.9, 17], "900 K": [1.3, 1.4, 2.2, 15]}, "conductivity_over_relaxation_time_by_axis_1e18_per_ohm_m_s": {"a": {"300 K": [0.027, 0.27, 2.6, 23], "600 K": [0.19, 0.31, 2.3, 21], "900 K": [1.6, 1.6, 2.6, 18]}, "b": {"300 K": [0.0093, 0.093, 0.94, 9.6], "600 K": [0.094, 0.13, 0.94, 9.1], "900 K": [0.89, 0.89, 1.2, 8.4]}, "c": {"300 K": [0.025, 0.25, 2.5, 24], "600 K": [0.17, 0.3, 2.4, 22], "900 K": [1.5, 1.5, 2.7, 20]}}, "undoped_seebeck_coefficient_microvolt_per_K": {"300 K": -165, "600 K": -113, "900 K": -105}, "undoped_seebeck_coefficient_with_scattering_by_density_of_states_microvolt_per_K": {"300 K": -647, "600 K": -378, "900 K": -270}, "undoped_seebeck_coefficient_by_axis_microvolt_per_K": {"a": {"300 K": -114, "600 K": -91, "900 K": -95}, "b": {"300 K": 89, "600 K": 71, "900 K": 43}, "c": {"300 K": -366, "600 K": -246, "900 K": -206}}, "undoped_conductivity_over_relaxation_time_1e18_per_ohm_m_s": {"300 K": 0.00041, "600 K": 0.15, "900 K": 1.3}, "undoped_conductivity_over_relaxation_time_by_axis_1e18_per_ohm_m_s": {"a": {"300 K": 0.00055, "600 K": 0.19, "900 K": 1.6}, "b": {"300 K": 0.00023, "600 K": 0.094, "900 K": 0.89}, "c": {"300 K": 0.00043, "600 K": 0.16, "900 K": 1.5}}, "undoped_carriers_of_each_sign_per_cm3": {"300 K": 1.2e+16, "600 K": 5e+18, "900 K": 5.2e+19}, "fermi_level_above_the_conduction_band_bottom_eV": {"300 K": [-0.12, -0.06, 0.01, 0.14], "600 K": [-0.21, -0.16, -0.05, 0.11], "900 K": [-0.19, -0.18, -0.12, 0.07]}, "conductivity_mass_in_electron_masses": {"300 K": [1.4, 1.4, 1.4, 1.5], "600 K": [1.5, 1.5, 1.5, 1.6], "900 K": [1.7, 1.7, 1.7, 1.8]}, "seebeck_mass_in_electron_masses": {"300 K": [2.5, 2.5, 2.5, 2.6], "600 K": [2.6, 2.6, 2.6, 2.8], "900 K": [2.9, 2.9, 2.9, 3.1]}, "highest_power_factor_over_relaxation_time_1e10_W_per_m_K2_s": {"300 K": 12, "600 K": 34, "900 K": 58}, "doping_at_that_power_factor_per_cm3": {"300 K": 4e+20, "600 K": 1e+21, "900 K": 1e+21}, "seebeck_coefficient_at_that_power_factor_microvolt_per_K": {"300 K": -126, "600 K": -141, "900 K": -194}, "gap_of_these_bands_eV": 0.49}, "structure": {"cell": {"a": 5.25, "b": 5.966, "c": 2.873}, "sites": [["Fe", "2a", 0, 0, 0], ["As", "4g", 0.1787, 0.363, 0]], "relaxed_in": "r²SCAN", "starting_structure": "a measured one from the Crystallography Open Database"}, "ground_state": {"method": "r²SCAN", "program": "dft", "energy_above_hull_meV_per_atom": 0, "magnetic_order": "none"}, "notes_on_the_results": {"notes": ["The undoped crystal's own electrons and holes change the coefficient by 10 μV/K or more up to 10¹⁹ per cm³ at 600 K and up to 10²⁰ at 900 K, and the second set's often at heavier doping and lower temperature too. Those values hang on the gap, and on giving electrons and holes the same relaxation time. r²SCAN usually makes a gap too narrow. HSE06 gives these bands a gap of 1.29 eV.", "The bands have a gap of 0.49 eV, against a gap of 0.51 eV without spin–orbit coupling.", "Within 0.3 eV of their bottom, the conduction bands have minima at a point near k = (0, 0, 0.27) (2 valleys). Here k is in the reciprocal axes of the conventional cell. Valleys with a barrier of under 15 meV between them count as one.", "The highest power factor is sought among the dopings of 10¹⁷ to 10²¹ per cm³ that give the coefficient the carriers' own sign, and leave the Fermi level within 0.5 eV of the gap. At 600 and 900 K it is still rising at one of those limits.", "The remaining notes are on the crystal's structure and ground state.", "At its size, the gap in r²SCAN is typically 20 to 40% too narrow, by our tests, and can be under half the real one."]}, "run_times": {"this_property": ["r²SCAN+SOC single point with band energies, 3 runs (6 atoms, 216 k-points): from 14 s (bands at 78 k-points) to 19 s (bands at 248 k-points) on 16 vCPUs, summing to 52 s.", "BoltzTraP2, band interpolation and Boltzmann transport (6 atoms, 11 bands, 376 irreducible k-points): 10 s on 4 vCPUs (Intel Xeon).", "BoltzTraP2, band interpolation and search for valleys (6 atoms, 11 bands, 376 irreducible k-points): 6 s on 4 vCPUs (Intel Xeon).", "Together these used 15 vCPU-minutes."]}}